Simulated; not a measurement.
{"formula": "MgI2", "space_group": "P-3m1", "property": "infrared spectrum", "method": {"name": "r²SCAN+rVV10, from the harmonic vibrations at Γ and the Born charges, with the response to a field in r²SCAN", "program": "dft", "known_error": "In our tests of r²SCAN on 200 measured infrared and Raman lines of 41 crystals, half of the frequencies were within 1.6% and nine in ten within 7%, soft ones worst, but no intensity was compared with a measurement."}, "notes": ["By symmetry, the optical modes are A1g + Eg, seen in Raman spectra alone; and A2u + Eu, seen in infrared spectra alone.", "Only a few kinds of bond are examined in naming a mode's motion, so it may also stretch others.", "The lines are at their harmonic, transverse frequencies. Stability away from Γ wasn't calculated. Intensities are areas, averaged over directions and for a mole of the formula as it's written. A relative one has the largest as 100, and is null where symmetry forbids the line. Brackets give the direction of the field that is absorbed. Only the main shares of the kinetic energy are given.", "The values leave out spin–orbit coupling.", "The remaining notes are on the crystal's structure and ground state.", "The gap of a halide in r²SCAN+rVV10 is typically 25 to 35% too narrow, by our tests.", "With spin–orbit coupling a gap in r²SCAN+rVV10 is usually too narrow, so it needn't be nearer the real one than the gap without."], "values": {"infrared_active_lines": 2, "strongest_line_cm-1": 174, "its_intensity_km_per_mol": 540, "total_intensity_km_per_mol": 654, "highest_polar_longitudinal_frequency_cm-1": 291, "lines": [{"frequency_cm-1": 67, "symmetry": "Eg", "relative_intensity": null, "raman_active": true, "kinetic_energy": "I 100%"}, {"frequency_cm-1": 112, "symmetry": "A1g", "relative_intensity": null, "raman_active": true, "kinetic_energy": "I 100%"}, {"frequency_cm-1": 174, "symmetry": "Eu (⊥ c)", "relative_intensity": 100, "raman_active": false, "kinetic_energy": "Mg 91%", "motion": "stretches Mg–I"}, {"frequency_cm-1": 264, "symmetry": "A2u (∥ c)", "relative_intensity": 21, "raman_active": false, "kinetic_energy": "Mg 91%", "motion": "stretches Mg–I"}]}, "structure": {"cell": {"a": 4.154, "c": 6.881}, "sites": [["Mg", "1a", 0, 0, 0], ["I", "2d", "1/3", "2/3", 0.2425]], "relaxed_in": "r²SCAN+rVV10", "starting_structure": "a measured one from the Crystallography Open Database"}, "ground_state": {"method": "r²SCAN+rVV10", "program": "dft", "energy_above_hull_meV_per_atom": 0, "magnetic_order": "none"}, "notes_on_the_results": {"notes": ["The Born charges, as means over directions and each element's atoms, are 2.19 for Mg and −1.09 for I. A line's dipole needn't follow from the mean Born charges, since their principal values run from 1.61 to 2.48 for Mg."]}, "run_times": {"this_property": ["r²SCAN+rVV10 finite-difference Γ-point phonons with their ground state (3 atoms, 144 k-points): 15 s on 4 vCPUs (AMD EPYC).", "r²SCAN DFPT permittivity and Born charges with their ground state (3 atoms, 144 k-points, further k-points of its own for the field's response): 12 s on 4 vCPUs (AMD EPYC).", "Together these used 1.8 vCPU-minutes."]}}